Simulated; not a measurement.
{"formula": "La2ZnTi3O10", "space_group": "I-4m2", "property": "electronic permittivity and Born charges", "method": {"name": "HSE06 perturbation theory, with the ions held, on the structure from r²SCAN", "program": "dft", "known_error": "In our tests of HSE06 on 19 crystals without moments, the electronic permittivity was typically 2% from the measured one, and at worst 35% too low."}, "notes": ["The indices and the reflectance, at normal incidence, hold well below the gap and above the vibrations, and the polarisability is by Clausius and Mossotti's relation. A single permittivity is a mean over directions, and the single index and the reflectance follow from the mean electronic permittivity. The principal indices are listed lowest first, and the birefringence is their spread.", "Tensors have x along a and y in the plane of a and b, and a Born tensor is that of the atom at its site's listed position, with a row for each direction of the field. An element's sites are numbered in the structure's order.", "The structure's stability wasn't tested in HSE06.", "The remaining notes are on the crystal's structure and ground state.", "The gap in r²SCAN is typically 20 to 30% too narrow, by our tests."], "structure": {"cell": {"a": 3.822, "c": 26.933}, "sites": [["La", "4e", 0, 0, 0.4196], ["Zn", "2c", 0, 0.5, 0.25], ["Ti", "2a", 0, 0, 0], ["Ti", "4e", 0, 0, 0.1574], ["O", "4e", 0, 0, 0.0719], ["O", "4e", 0, 0, 0.2236], ["O", "4f", 0, 0.5, 0.0008], ["O", "4f", 0, 0.5, 0.1435], ["O", "4f", 0, 0.5, 0.6401]], "relaxed_in": "r²SCAN", "starting_structure": "a calculated one from the Materials Project"}, "values": {"electronic_permittivity": 4.77, "refractive_index": 2.18, "principal_refractive_indices": [2.153, 2.2, 2.2], "birefringence": 0.047, "reflectance_below_the_gap": 0.138, "electronic_polarisability_Å3_per_formula_unit": 26.2, "electronic_permittivity_tensor": [[4.84, 0, 0], [0, 4.84, 0], [0, 0, 4.64]], "born_charges_e": [{"site": "La", "mean": 4.13, "tensor": [[4.41, 0, 0], [0, 4.24, 0], [0, 0, 3.75]]}, {"site": "Zn", "mean": 2.49, "tensor": [[2.34, 0, 0], [0, 2.34, 0], [0, 0, 2.8]]}, {"site": "Ti1", "mean": 6.18, "tensor": [[6.63, 0, 0], [0, 6.63, 0], [0, 0, 5.29]]}, {"site": "Ti2", "mean": 5.57, "tensor": [[5.52, 0, 0], [0, 5.81, 0], [0, 0, 5.4]]}, {"site": "O1", "mean": -2.87, "tensor": [[-2.48, 0, 0], [0, -2.51, 0], [0, 0, -3.63]]}, {"site": "O2", "mean": -2.31, "tensor": [[-0.98, 0, 0], [0, -1.94, 0], [0, 0, -4.0]]}, {"site": "O3", "mean": -3.09, "tensor": [[-2.08, 0, 0], [0, -5.36, 0], [0, 0, -1.82]]}, {"site": "O4", "mean": -2.93, "tensor": [[-2.0, 0, 0], [0, -4.83, 0], [0, 0, -1.96]]}, {"site": "O5", "mean": -2.84, "tensor": [[-4.52, 0, 0], [0, -2.23, 0], [0, 0, -1.78]]}]}, "ground_state": {"method": "r²SCAN", "program": "dft", "energy_above_hull_meV_per_atom": 45, "magnetic_order": "none"}, "run_times": {"this_property": ["HSE06 single point (16 atoms, 25 k-points): 15 s on 16 vCPUs (AMD EPYC).", "HSE06 DFPT permittivity and Born charges with their ground state (16 atoms, 25 k-points): 3.4 min on 16 vCPUs (AMD EPYC).", "Together these used 58 vCPU-minutes."]}}